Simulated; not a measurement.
{"formula": "Li2CO3", "space_group": "C2/c", "property": "relaxed structure and ground state", "method": {"name": "SCAN", "program": "VASP 6.6.1", "in_general": "The crystal is relaxed with density functional theory in VASP, a plane-wave PAW code, using SCAN, a meta-GGA functional, with spin. DFT starts from a learned potential's guess (PET-MAD or PET-OMat) where that lies near the starting structure, and from the starting structure too where the guess goes far. A few collinear magnetic orders are tried wherever a moment survives, and the relaxation keeps the starting symmetry unless such an order lowers it. All this is at 0 K, for perfectly ordered crystals, without zero-point energy, spin–orbit coupling, a Hubbard U or long-range dispersion forces. VASP gives the energies, forces and stresses, and our own optimiser moves the atoms and the cell, with the stress corrected for the finite cutoff."}, "values": {"volume_Å3_per_atom": 9.55, "density_g_per_cm3": 2.14, "formation_energy_eV_per_atom": -2.06, "band_gap_eV": 5.84, "least_direct_gap_eV": 5.97, "magnetic_order": "none"}, "structure": {"cell": {"a": 8.31, "b": 4.963, "c": 6.101, "beta": 114.42}, "sites": [["Li", "8f", 0.1973, 0.0534, 0.3357], ["C", "4e", 0, 0.567, 0.25], ["O", "4e", 0, 0.8228, 0.25], ["O", "8f", 0.1467, 0.4363, 0.3135]], "relaxed_in": "SCAN", "starting_structure": "a measured one from the Crystallography Open Database", "before_relaxation": {"space_group": "C2/c", "cell": {"a": 8.353, "b": 4.974, "c": 6.189, "beta": 114.68}, "sites": [["Li", "8f", 0.1955, 0.0557, 0.3312], ["C", "4e", 0, 0.5676, 0.25], ["O", "4e", 0, 0.8231, 0.25], ["O", "8f", 0.1468, 0.4366, 0.3136]]}}, "measured": ["Measured at an unlisted temperature: a = 8.353 Å, b = 4.974 Å, c = 6.189 Å and β = 114.68° (Idemoto et al., Journal of Physics and Chemistry of Solids, 1998; COD 9009642). The relaxed volume is 1.9% smaller. In the measured cell, the relaxed fractional coordinates put every atom within 0.03 Å of its measured place."], "notes_on_the_results": {"notes": ["Relaxed Li₂CO₃: space group C2/c, 12 atoms in the primitive cell, 9.55 Å³ per atom, 2.14 g/cm³", "Neighbours: Li has 4 O at 1.89 to 1.99 Å [LiO₄ tetrahedron, angles 94 to 116°]. C has 3 O (1 at 1.27 and 2 at 1.29 Å). O1 has 1 C at 1.27 Å and 2 Li at 1.89 Å. O2 has 1 C at 1.29 Å and 3 Li (1 at 1.94, 1 at 1.96 and 1 at 1.99 Å). The shortest Li–Li distance is 2.67 Å.", "Formation energy: −2.060 eV per atom, from bcc Li (space group Im-3m), graphite (space group P6_3/mmc) and O₂ molecules.", "Magnetism: no moments survive from a start with parallel spins.", "Band gap (SCAN): 5.84 eV, indirect, from a point near k = (0, 0.67, 0) to a point near k = (0.17, 0, −0.06). The least direct gap is 5.97 eV, at a point near k = (0.3, 0, −0.13). Here k is in the reciprocal axes of the conventional cell."]}, "run_times": {"this_calculation": ["VASP, SCAN single point, 2 runs (12 atoms): 93 s (45 k-points, spin-polarised, light settings) and 2.2 min (180 k-points) on 4 vCPUs (Intel Xeon).", "The learned potential PET-OMat, finite-difference Hessian to precondition DFT's relaxation (12 atoms): 11 s on 4 vCPUs (Intel Xeon).", "VASP, SCAN relaxation (12 atoms, 45 k-points, 3 steps): 77 s on 16 vCPUs (Intel Xeon).", "VASP, SCAN single point with band energies (12 atoms, 72 k-points, bands at 194 k-points): 7.2 min on 4 vCPUs (Intel Xeon).", "Together these used 65 vCPU-minutes."]}}